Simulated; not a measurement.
{"molecule": "VCl3(OtBu)", "what": "The cross section and rate for the ionisation of (tert-butoxo)trichlorovanadium by electrons, with its polarisability, in the gas", "formula": "C4H9Cl3OV", "ligands": {"OtBu": "tert-butoxo"}, "about": "Each species is calculated as one molecule in vacuum, in its lowest form found. Molecules are chosen to fill series, and some have never been made.", "series": ["The ions of MCl3(OtBu), in the gas", "The ions of VCl3X, in the gas"], "method": {"structure": "The lowest form found of the neutral, a doublet, from starts that the learned potential OrbMol-v2 proposed. It was relaxed in ωB97X-D3(BJ), in PySCF.", "cross_section": "The binary-encounter-Bethe (BEB) model of Kim and Rudd (Phys. Rev. A 50, 3954), a formula with no fitted constant, on the binding and kinetic energies of Hartree–Fock orbitals from PySCF 2.15.1. Those are in def2-TZVP. The level with the largest share (46%) of the orbital that ωB97X-D3(BJ)'s ion lacks is moved to ωB97M-V's vertical ionisation energy, as is any that lies above that, and the others keep Hartree–Fock's energies, which are often too deep. The rates depend strongly on those levels, so they're rougher than the peak. It's the total over all the ions that a collision gives, but leaves out excitation followed by autoionisation. Orbitals of like energies are listed together. Atoms beyond Ne have that basis uncontracted, and SBKJC core potentials, after Huo and Kim (Chem. Phys. Lett. 319, 576). Ionisation from those cores is left out.", "on_G₀W₀'s_levels": "The same sum, on ωB97X-D3(BJ)'s orbitals in that basis, with their binding energies from PySCF's G₀W₀ (density-fitted, by analytic continuation), and with no level moved. Each estimates a band of the photoelectron spectrum, without spin–orbit coupling, though beyond about 20 eV a real band often breaks up into satellites. Levels that DFT puts deeper than 40 eV only keep DFT's energies, and are marked so. A level's make-up is Löwdin's, in the free atoms' orbitals. Each spin has levels of its own, which only roughly stand for the ion's multiplets.", "dipole_and_polarisability": "ωB97M-V without its VV10 term, in PySCF, with all electrons in x2c-TZVPPall and diffuse functions. The polarisability is the electronic part alone, from the dipole in small static fields."}, "checks_against_measurements": ["On 1 measured peak cross section of a transition metal's compound, BEB on Hartree–Fock's levels is off by 0.30 Å² (2.0%), but that is too few to judge. BEB on G₀W₀'s levels is off by 9.7%.", "The rates, and the cross sections away from the peak, aren't checked.", "On 23 measured first photoelectron bands of transition metals' compounds (mostly closed shells), G₀W₀ is off by a mean of 0.25 eV (2.6%) and at most 0.7 eV, which passes the limit of 5% that was set beforehand. Their deeper levels aren't checked.", "On 16 measured polarisabilities (of hydrides, halides, three metallocenes and OsO4), ωB97M-V is off by a mean of 0.31 Å³ (3.6%), which passes the limit of 6% that was set beforehand, as do its trends. It had no case like this one, so this counts as unchecked."], "doubts": ["Some of these results are doubtful; see the notes after them."], "vertical_ionisation_energy_eV": {"ωB97M-V": 8.94, "PBE0-D3(BJ)": 8.62, "r²SCAN-D4": 8.01, "B2GP-PLYP-D3(BJ)": 7.6}, "Hartree–Fock_orbitals_[binding_eV,kinetic_eV,electrons]": [[12.1, 30.7, 2], [12.2, 26.2, 2], [12.4, 31.9, 2], [12.4, 43.2, 1, "moved to the ionisation energy"], [13.3, 32.6, 4], [13.4, 23.3, 1], [13.6, 27.5, 4], [14.2, 33.3, 4], [14.7, 28.7, 4], [14.8, 36.3, 4], [15.2, 37.8, 2], [16.0, 34.1, 4], [17.6, 44.6, 1], [17.8, 36.5, 3], [18.4, 41.3, 2], [19.1, 110.6, 1], [21.8, 48.1, 2], [26.2, 35.1, 4], [29.2, 16.4, 4], [29.7, 26.9, 2], [29.7, 31.0, 2], [37.4, 72.2, 2], [58.7, 75.3, 2], [61.1, 75.1, 2], [62.7, 76.2, 2], [92.5, 41.6, 1], [95.0, 41.7, 1], [306.4, 435.9, 8], [560.9, 794.4, 2]], "BEB_cross_section_Å²": {"10 eV": 0.0756, "12 eV": 0.222, "15 eV": 1.72, "20 eV": 6.79, "30 eV": 14.3, "50 eV": 21.0, "70 eV": 22.6, "100 eV": 22.3, "200 eV": 18.0, "500 eV": 10.7, "1000 eV": 6.51}, "its_peak": {"eV": 78, "Å²": 22.7}, "BEB_rate_coefficient_for_Maxwellian_electrons_m³_per_s": {"kT = 2 eV": {"value": 2.9e-16, "with_the_methods'_highest_and_lowest_ionisation_energies": [2.9e-16, 4.3e-16]}, "kT = 3 eV": {"value": 2.9e-15, "with_the_methods'_highest_and_lowest_ionisation_energies": [2.9e-15, 3.5e-15]}, "kT = 5 eV": {"value": 2.3e-14, "with_the_methods'_highest_and_lowest_ionisation_energies": [2.3e-14, 2.5e-14]}, "kT = 10 eV": {"value": 1.4e-13, "with_the_methods'_highest_and_lowest_ionisation_energies": [1.4e-13, 1.4e-13]}}, "on_G₀W₀'s_levels": {"G₀W₀_levels_[binding_eV,kinetic_eV,electrons,make-up]": [[9.2, 93.1, 1, "51% Cl 3p, 39% V 3d"], [11.1, 34.1, 1, "72% Cl 3p"], [11.2, 28.3, 3, "89% Cl 3p"], [11.4, 34.5, 2, "70% Cl 3p"], [12.1, 33.2, 4, "55% Cl 3p, 22% C 2p"], [12.2, 24.9, 1, "87% Cl 3p"], [12.5, 28.8, 2, "64% Cl 3p, 20% C 2p"], [12.7, 31.0, 2, "57% Cl 3p, 22% C 2p"], [12.9, 37.2, 4, "63% Cl 3p"], [13.3, 33.2, 1, "75% Cl 3p"], [13.4, 29.1, 1, "75% Cl 3p"], [13.4, 43.2, 1, "53% Cl 3p, 20% V 3d"], [13.6, 37.5, 4, "40% C 2p, 29% H 1s"], [13.7, 31.4, 1, "48% C 2p, 35% H 1s"], [13.8, 49.1, 2, "33% C 2p, 21% V 3d"], [14.2, 40.3, 1, "46% C 2p, 28% H 1s"], [14.8, 35.0, 4, "48% C 2p, 26% H 1s"], [16.2, 35.2, 4, "53% C 2p"], [16.9, 38.7, 2, "52% C 2p"], [19.3, 50.2, 2, "30% O 2p, 21% C 2s"], [23.1, 35.9, 4, "47% C 2s, 31% H 1s"], [24.4, 16.6, 4, "94% Cl 3s"], [25.3, 30.3, 4, "44% Cl 3s, 27% C 2s"], [31.2, 71.6, 2, "63% O 2s"], [50.4, 74.1, 2, "98% V 3p", "DFT's"], [52.0, 74.3, 4, "98% V 3p", "DFT's"], [79.1, 40.9, 2, "98% V 3s", "DFT's"], [280.5, 435.5, 8, "99% C 1s", "DFT's"], [524.6, 793.8, 2, "100% O 1s", "DFT's"]], "BEB_cross_section_Å²": {"10 eV": 0.0283, "12 eV": 0.345, "15 eV": 3.1, "20 eV": 9.15, "30 eV": 17.7, "50 eV": 24.7, "70 eV": 26.3, "100 eV": 25.7, "200 eV": 20.5, "500 eV": 12.1, "1000 eV": 7.33}, "its_peak": {"eV": 75, "Å²": 26.3}, "BEB_rate_coefficient_for_Maxwellian_electrons_m³_per_s": {"kT = 2 eV": 4.3e-16, "kT = 3 eV": 4.2e-15, "kT = 5 eV": 3.1e-14, "kT = 10 eV": 1.7e-13}, "agreement": "Its first level, at 9.22 eV, is 3% above ωB97M-V's vertical ionisation energy. Its peak is 16% above that on Hartree–Fock's levels, and its rate at kT = 3 eV is 44% above theirs."}, "in_ωB97M-V": {"dipole_moment_D": 4.31, "mean_polarisability_Å³": 20.2}, "atoms_in_ωB97X-D3(BJ)_Å": "V 0.000 0.000 0.000; Cl 1.420 1.365 -0.881; Cl -0.501 0.871 1.912; Cl -1.749 -0.131 -1.226; C 2.425 -3.170 0.321; C 1.824 -2.048 1.163; C 1.130 -2.576 2.414; C 2.854 -0.972 1.491; O 0.773 -1.461 0.336; H 2.865 -2.764 -0.602; H 1.654 -3.906 0.051; H 3.215 -3.680 0.891; H 0.366 -3.321 2.147; H 0.647 -1.754 2.963; H 1.869 -3.053 3.076; H 3.298 -0.563 0.572; H 2.393 -0.148 2.057; H 3.657 -1.408 2.105", "notes_on_the_results": {"doubts": ["ωB97M-V lies 0.32 eV outside the other functionals' range for the vertical ionisation energy, so the main value is unsure. In smaller compounds of transition metals where it did so, CCSD(T) usually lay towards the others."]}, "run_times": ["ωB97X-D3(BJ) relaxations of a neutral species, with its vibrations, and its single points in four functionals and with spin–orbit coupling, and its ions at that structure, its Hartree–Fock orbitals and its dipole in small fields, in PySCF (18 atoms): 3,663 s on 8 vCPUs (AMD EPYC).", "ωB97X-D3(BJ) single points of a neutral and its cation, with the neutral's Hartree–Fock orbitals and G0W0 levels, in PySCF (18 atoms): 612 s on 8 vCPUs (AMD EPYC)."]}